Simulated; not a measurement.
{"formula": "Al2SbAs", "space_group": "P-4m2", "property": "orbital make-up of the electronic states", "method": {"name": "r²SCAN+rVV10, with Löwdin's projections of the states", "program": "our DFT code", "known_error": "In our tests on 61 crystals, our DFT code and VASP agreed within 0.05 eV on a centre and 1 point on a share nine times in ten, but another choice of orbitals often changes a share by 10 to 60% of itself, and typically moves a centre by 0.1 eV, or by 0.3 for an early metal's d and 0.7 for a metal's p."}, "notes": ["Our DFT code projects the states on free atoms' orbitals, made orthogonal by Löwdin's method, and our own script averages over energy, so counts and shares are approximate.", "A shell's centre is the mean energy of the middle 80% of its filled states, over all its element's atoms, and its marks are the means around their 10% and 90% points. Its count includes its share of the bonds, so a formally empty shell has one too.", "Energies are from the valence-band top, and states are counted down to −17 eV. A shell may have gaps between its marks, so its centre is a mean and needn't be a level. Weight in a distant band can pull a mark far out, and the centre too.", "The shares of the highest filled and the lowest empty state are means over any states that are degenerate with them. Those within 0.3 eV can differ, since a flatter band nearby can outweigh that state.", "The rest of the states lies in shells that aren't named, such as most elements' outer s, or in no orbital, as between the atoms.", "These states are calculated without spin–orbit coupling, which would split Sb 5p.", "The remaining notes are on the crystal's structure and ground state.", "Without spin–orbit coupling, a narrow gap in r²SCAN+rVV10 of a compound of Sb, Te, Hg or Tl can be too wide as well as too narrow.", "With spin–orbit coupling a gap in r²SCAN+rVV10 is usually too narrow, so it needn't be nearer the real one than the gap without."], "values": {"filled_shells": {"Al 3p": {"electrons_per_atom": 1.8, "centre_eV": null, "lower_mark_eV": null, "upper_mark_eV": -1.1}, "Sb 5s": {"electrons_per_atom": 1.4, "centre_eV": -9.34, "lower_mark_eV": -10.1, "upper_mark_eV": -5.8}, "Sb 5p": {"electrons_per_atom": 3.7, "centre_eV": -2.43, "lower_mark_eV": -5.3, "upper_mark_eV": -0.7}, "As 4s": {"electrons_per_atom": 1.4, "centre_eV": -11.12, "lower_mark_eV": -11.7, "upper_mark_eV": -7.8}, "As 4p": {"electrons_per_atom": 3.9, "centre_eV": -2.97, "lower_mark_eV": -5.4, "upper_mark_eV": -1.2}}, "shares_within_0.3_eV_of_the_valence_band_top_percent": {"Sb 5p": 54, "As 4p": 28, "Al 3p": 15, "the rest": 2}, "shares_within_0.3_eV_of_the_conduction_band_bottom_percent": {"Al 3p": 53, "As 4s": 19, "As 4p": 4, "Sb 5s": 3, "Sb 5p": 1, "the rest": 21}, "shares_of_the_highest_filled_state_percent": {"Sb 5p": 59, "As 4p": 27, "Al 3p": 11, "the rest": 2}, "shares_of_the_lowest_empty_state_percent": {"Al 3p": 50, "As 4s": 25, "the rest": 24}}, "structure": {"cell": {"a": 4.177, "c": 5.92}, "sites": [["Al", "2g", 0, 0.5, 0.2692], ["Sb", "1a", 0, 0, 0], ["As", "1c", 0.5, 0.5, 0.5]], "relaxed_in": "r²SCAN+rVV10", "starting_structure": "an ordered model of a disordered alloy, made by putting other elements into a structure from the Materials Project or the Crystallography Open Database and relaxing it with the learned potential PET-OMat"}, "ground_state": {"method": "r²SCAN+rVV10", "program": "our DFT code", "energy_above_hull_meV_per_atom": 37, "magnetic_order": "none"}, "notes_on_the_results": {"notes": ["Part of Al 3p lies far down, among the s bands, which pull its lower mark down to −10.6 eV, and can pull its centre too, which comes out at −4.05 eV, so neither is given as a value."]}, "run_times": {"this_property": ["Our DFT code, r²SCAN+rVV10 single point with density of states (4 atoms, 180 k-points, 1,690-point k-mesh for the density of states): 16 s on 4 vCPUs (AMD EPYC)."]}}